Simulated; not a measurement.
{"formula": "Na2PuF6", "space_group": "Immm", "property": "band gap", "method": {"name": "HSE06, without phonons or spin–orbit coupling", "program": "dft", "known_error": "We have no test on such magnets, and in our tests on four magnetic dioxides of actinides HSE06 missed the measured gap by 0.3 eV on average."}, "notes": ["The least direct gap is taken within one spin.", "Spin–orbit coupling, which is left out, splits a partly filled f shell, and may change this gap markedly.", "Coordinates of k are in the reciprocal axes of the conventional cell.", "The remaining notes are on the crystal's structure and ground state.", "A partly filled 5f shell has several states in r²SCAN, and a calculation can end in one that is up to 0.1 eV per atom above the lowest, with another gap and another ranking of the magnetic orders.", "r²SCAN puts the filled 5f levels of plutonium too high and the empty ones too low, so the real gap may be much wider than r²SCAN's, as it was by 1.5 to 2 eV in our tests of three dioxides.", "r²SCAN can choose the wrong magnetic order, or give one to a crystal that really has none."], "caution": "The crystal's structure or ground state is in some doubt; see the notes after the results.", "structure": {"cell": {"a": 3.948, "b": 5.518, "c": 11.196}, "sites": [["Na", "4i", 0, 0, 0.3291], ["Pu", "2a", 0, 0, 0], ["F", "4h", 0, 0.2736, 0.5], ["F", "8l", 0, 0.2469, 0.1536]], "relaxed_in": "r²SCAN", "starting_structure": "a calculated one, made by putting other elements into a structure from the Materials Project or the Crystallography Open Database and relaxing it with the learned potential PET-OMat"}, "values": {"band_gap_eV": 3.56, "gap_type": "indirect", "valence_top_at": "zone-boundary point k = (0, 0, 1)", "conduction_bottom_at": "zone-boundary point k = (0.5, 0, 0.5)", "least_direct_gap_eV": 3.64, "least_direct_gap_at": "zone-boundary point k = (0.5, 0, 0.5)", "band_gap_with_spin_orbit_eV": null}, "ground_state": {"method": "r²SCAN", "program": "dft", "energy_above_hull_meV_per_atom": 7, "band_gap_eV": 1.34, "band_gap_with_spin_orbit_eV": 1.21, "magnetic_order": "ferromagnetic", "kind_of_order_is_decided_in_this_method": false}, "notes_on_the_results": {"notes": ["Both edges belong to the majority spin.", "HSE06 with spin–orbit coupling isn't set up here for magnets. The change that the coupling makes in r²SCAN would leave a gap of 3.43 eV, but what it does to this partly filled shell there needn't hold in HSE06.", "The remaining notes are on the crystal's structure and ground state.", "The crystal lies 7 meV per atom above another structure of this formula, one built by analogy with a form of Na₂UF₆, in space group P-3.", "The ground state's moments on plutonium are the spins alone, without the orbital moments that spin–orbit coupling brings. The real moments on plutonium, and their order, may be quite different, or they may vanish.", "The magnetic order is undecided, since the lowest states are too close to rank with confidence.", "A run with spin–orbit coupling can settle in several states, so it was started both afresh and from the saved density of a run without the coupling. The start from the density gives the values with the coupling, since it ended 36 meV per Pu atom below the fresh start, which had a gap of 1.32 eV. These starts can't rule out a still lower state. Each run that read the density was on the DFT code, and its time includes a repeat of the run that saved it."]}, "run_times": {"this_property": ["HSE06 single point with band energies, 2 runs (9 atoms, 72 k-points, bands at 1 k-point, spin-polarised): 46 to 74 s each on 16 vCPUs (AMD EPYC).", "PBEsol+U single point, 2 runs (9 atoms, 32 k-points, spin-polarised): 10 s each on 4 vCPUs (Intel Xeon).", "PBEsol+U search for the lowest filling of the orbitals (9 atoms, 32 k-points, spin-polarised, light settings): 90 s on 4 vCPUs (Intel Xeon).", "Together these used 39 vCPU-minutes."]}}